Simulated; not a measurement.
{"formula": "AuNbS3", "space_group": "P2_1/m", "property": "refractive index and optical absorption", "method": {"name": "r²SCAN+rVV10 by independent particles, moved to HSE06's gap, without excitons, local fields, phonons or spin–orbit coupling", "program": "dft", "known_error": "In our tests on 54 crystals with direct gaps over 1.2 eV, it missed the refractive index measured below the gap by 3% on average, while Abbe numbers were about a quarter too high, and absorption near the edge was often only half the measured."}, "notes": ["Coordinates of k are in the reciprocal axes of the conventional cell."], "caution": "Some of these results are doubtful; see the notes after them.", "structure": {"cell": {"a": 7.474, "b": 3.288, "c": 9.065, "beta": 108.32}, "sites": [["Au", "2e", 0.0108, 0.25, 0.2969], ["Nb", "2e", 0.5323, 0.25, 0.8032], ["S", "2e", 0.3279, 0.25, 0.3338], ["S", "2e", 0.3235, 0.25, 0.9881], ["S", "2e", 0.7182, 0.25, 0.3275]], "relaxed_in": "r²SCAN+rVV10", "starting_structure": "a calculated one from the Alexandria database"}, "values": {"refractive_index_at_long_wavelengths": 3.7, "electronic_permittivity": 14.0, "refractive_index_at_589_nm": 3.76, "refractive_index_at_589_nm_by_polarisation": {"along b": 3.44, "nearly perpendicular to the ab plane": 3.7, "at 8° from a": 4.12}, "birefringence_at_long_wavelengths": 1.194, "birefringence_at_589_nm": 0.681, "abbe_number": null, "onset_of_direct_absorption_at_1_per_μm_eV": 0.71, "onset_above_band_gap_eV": 0.18, "onset_of_direct_absorption_at_10_per_μm_eV": 1.26, "direct_absorption_at_589_nm_per_μm": 27, "efficiency_of_an_ideal_solar_cell_0.5_μm_thick_by_direct_absorption_percent": 14.8}, "ground_state": {"method": "r²SCAN+rVV10", "program": "dft", "energy_above_hull_meV_per_atom": 83, "magnetic_order": "none"}, "notes_on_the_results": {"notes": ["Every transition is moved up by 0.37 eV, which makes the least direct gap 0.71 eV, as in HSE06. The band gap in HSE06 is 0.53 eV, and without phonons nothing is absorbed between the two.", "The transition across r²SCAN+rVV10's least direct gap, at a point near k = (0.22, 0, 0.13), is weak: its Kane energy 2|p|²/m is 0.79 eV, as a mean over polarisations. No transition at that point up to 3.0 eV higher has a mean Kane energy of 1 eV.", "Some polarisation reaches 1 per μm at 0.71 eV, and at 1.32 eV all of them do, a spread of 0.60 eV. The first polarisation lies along b and the last nearly perpendicular to the bc plane, 90° apart.", "Up to 8 eV, the mean ε₂, smoothed by 0.1 eV, has peaks of 7.0 at 0.8 eV, 9.2 at 2.2 eV and 13 at 5.3 eV.", "Light of 589 nm lies above the direct gap, so the index there is the real part of a complex one, which we haven't tested and which can change fast with the wavelength. The mean index doesn't rise from 656 nm to 486, where it is 3.71 and 3.17, so it has no Abbe number.", "The mean indices, the absorption, its onsets and the efficiency are from n and k averaged over the three principal polarisations, whose permittivities are the eigenvalues of the complex tensor. The electronic permittivity is the mean of those eigenvalues in the static limit, and so needn't be the mean index squared. At 589 nm the three polarisations have indices of 3.44, 3.73 and 4.10, and coefficients 4πk/λ of 37, 29 and 17 per μm. The principal polarisations aren't all linear here, so their indices differ from those of linear ones, which give the birefringence. The onsets that are given for single polarisations are for linear ones, which needn't be these. Where the polarisations differ much, a real film or powder can be far from their mean, depending on its grains' size and orientation.", "Sunlight (AM1.5G) offers 65.7 mA/cm² above the band gap of 0.53 eV, of which a film 500 nm thick on a mirror, with no reflection at its front, absorbs 59.8 by direct transitions. With only the radiative loss of a perfect absorber with that gap, a film's efficiency would be 14.8%. That is as uncertain as the absorption near the edge.", "The shift exceeds the gap that it corrects, so the strength of the absorption near the edge is uncertain. Local fields would lower the index and the absorption most for light polarised perpendicular to its layers. In our tests on four layered semiconductors, that index less the one within the layers was 0.2 to 0.6 too high, so a large birefringence may be half the real one, and a small one many times too small or of the wrong sign. If p, d or f levels of Au form a band edge, spin–orbit coupling mixes them, which can brighten a weak or forbidden transition, though not one that parity forbids, and can shrink the spread between polarisations.", "The onsets share the error of HSE06's gap. In our tests on 27 semiconductors to which it gave under 1 eV, HSE06 missed the measured gap by 0.2 eV on average.", "The remaining notes are on the crystal's structure and ground state.", "In r²SCAN+rVV10, a gap as narrow as this crystal's is often half the real one, or less."]}, "run_times": {"this_property": ["HSE06 single point with band energies, 3 runs (10 atoms, 70 k-points): from 18 s (bands at 8 k-points) to 27 s (bands at 9 k-points) on 16 vCPUs (AMD EPYC), summing to 65 s.", "HSE06 single point (10 atoms, 70 k-points): 16 s on 16 vCPUs (AMD EPYC).", "r²SCAN+rVV10 single point with independent-particle optics (10 atoms, 160 k-points, 80-point k-mesh for the optics, 101 bands, k·p interpolation between the k-points): 52 s on 4 vCPUs (AMD EPYC).", "r²SCAN+rVV10 single point with independent-particle optics (10 atoms, 160 k-points, 1 k-point for the optics, 23 empty bands): 32 s on 4 vCPUs (AMD EPYC).", "Together these used 27 vCPU-minutes."]}}